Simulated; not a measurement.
{"formula": "Ca8AlSn2", "space_group": "Immm", "property": "Mössbauer parameters", "of": {"nucleus": "119Sn"}, "method": {"name": "r²SCAN", "program": "dft", "known_error": "In our tests its isomer shifts missed 27 measured ones by 0.12 mm/s on average, and its splittings were typically a quarter off, and too large for tin(II)."}, "notes": ["The parameters are for atoms at rest. Velocities are for the γ ray of 23.87 keV. The splitting has the sign of eQVzz, for the excited level's tabulated quadrupole moment Q of −132 mb (Stone, IAEA, INDC(NDS)-0833, 2021).", "The isomer shift is against CaSnO₃ or SnO₂, from the density at the nucleus by a straight line that is fitted to the measured shifts of 27 sites. How well it ranks similar crystals hasn't been tested.", "Spin–orbit coupling is left out, which can move the gradients at and beside Sn. In our tests it moved some heavy elements' by next to nothing, and Bi's in Bi₂Se₃ by over half."], "structure": {"cell": {"a": 5.464, "b": 7.473, "c": 17.082}, "sites": [["Ca", "4g", 0, 0.2506, 0], ["Ca", "4i", 0, 0, 0.1892], ["Ca", "8l", 0, 0.2344, 0.3622], ["Al", "2b", 0, 0.5, 0.5], ["Sn", "4j", 0.5, 0, 0.3119]], "relaxed_in": "r²SCAN", "starting_structure": "a calculated one from the Alexandria database"}, "values": {"sites": {"Sn": {"isomer_shift_mm_per_s": 1.74, "quadrupole_splitting_mm_per_s": 0.6, "Vzz_1e21_V_per_m2": -7.28, "asymmetry": 0.1, "Vzz_axis": "along a"}}}, "ground_state": {"method": "r²SCAN", "program": "dft", "energy_above_hull_meV_per_atom": 88, "magnetic_order": "none"}, "notes_on_the_results": {"notes": ["By Löwdin's projections, Sn's valence shell holds 1.45 s and 3.64 p electrons, of which the p orbital along the axis of Vzz holds 1.25 electrons, and the two across it 1.20 each on average. These counts move charge from anions to cations, so they compare only between sites with like neighbours, and to about 0.03 electron. In our tests an imbalance of under 0.2 electron followed the gradient poorly. In a few test crystals an s electron was worth about +3.6 mm/s of shift, and a p electron −0.4."]}, "run_times": {"this_property": ["r²SCAN single point with electric field gradients (11 atoms, 560 k-points): 14 s on 16 vCPUs (AMD EPYC).", "r²SCAN single point with electric field gradients (11 atoms, 243 k-points): 23 s on 4 vCPUs (AMD EPYC).", "r²SCAN single point (11 atoms, 243 k-points): 36 s on 4 vCPUs (AMD EPYC).", "Together these used 7.7 vCPU-minutes."]}}